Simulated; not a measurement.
{"formula": "Ce2ScI6", "space_group": "C2/m", "property": "effective masses", "method": {"name": "r²SCAN+rVV10 without spin–orbit coupling or phonons, as the bare bands' conductivity masses, averaged over each edge's carriers at 300 K", "program": "The DFT code and BoltzTraP2 26.3.1", "known_error": "We have no test on magnets or on bands as narrow as its holes', whose masses depend strongly on the functional, and whose real carriers often hop as small polarons."}, "notes": ["A carrier's mass is the harmonic mean over directions.", "The distance to the next band is the least at one k-point, among the states within 0.1 eV of the edge.", "The masses are averaged over magnetic domains.", "A density-of-states mass is that of one band with both spins which would hold as many carriers.", "Spin–orbit coupling on its heavy atoms can change the masses markedly.", "The moments are held in their order, which a real crystal may have lost at 300 K. Another order, even of nearly the same energy, can halve or double a heavy mass.", "Coordinates of k are in the reciprocal axes of the conventional cell.", "The remaining notes are on the crystal's structure and ground state.", "r²SCAN leaves the 4f electron of trivalent Ce at the Fermi level, which can make an insulator a metal. A partly filled 4f shell has several states in r²SCAN, and a calculation can end in one that is up to 0.1 eV per atom above the lowest.", "Beside the open 4f shell of trivalent Ce, Eu or Yb, the gap in r²SCAN+rVV10 usually opens at the 4f levels, and was 4 to 8 times too narrow in our tests on five oxides.", "r²SCAN+rVV10 can choose the wrong magnetic order, or give one to a crystal that really has none."], "caution": "Some of these results are doubtful; see the notes after them.", "values": {"electron_mass_mₑ": 1.9, "electron_masses_by_direction_mₑ": {"along b": 0.84, "at 25° from [101]": 3.0, "at 2° from [10−1]": 30}, "electron_mass_within_layers_mₑ": 1.3, "electron_density_of_states_mass_mₑ": 1.9, "effective_density_of_conduction_states_at_300_K_per_cm3": 6.7e+19, "conduction_bottom_at": "zone-boundary point k = (0, 0, 0.5)", "distance_to_the_next_conduction_band_of_its_spin_eV": 0.06, "distance_to_the_conduction_bottom_of_the_other_spin_eV": 0.08, "hole_mass_mₑ": 5.5, "hole_masses_by_direction_mₑ": {"along b": 2.3, "at 11° from the normal to the bc plane": 12, "at 11° from c": 29}, "hole_mass_within_layers_mₑ": 4.0, "hole_density_of_states_mass_mₑ": 5.5, "effective_density_of_valence_states_at_300_K_per_cm3": 3.2e+20, "valence_top_at": "near k = (1.08, 0.25, −0.42)", "distance_to_the_next_valence_band_of_its_spin_eV": 0.2, "distance_to_the_valence_top_of_the_other_spin_eV": 2.84}, "structure": {"cell": {"a": 16.734, "b": 4.195, "c": 10.487, "beta": 108.58}, "sites": [["Ce", "4i", 0.3184, 0, 0.644], ["Sc", "2a", 0, 0, 0], ["I", "4i", 0.0256, 0, 0.2937], ["I", "4i", 0.324, 0, 0.3386], ["I", "4i", 0.369, 0, 0.9729]], "relaxed_in": "r²SCAN+rVV10", "starting_structure": "a calculated one from the Alexandria database"}, "ground_state": {"method": "r²SCAN+rVV10", "program": "dft", "energy_above_hull_meV_per_atom": 41, "magnetic_order": "ferromagnetic"}, "notes_on_the_results": {"notes": ["HSE06 puts the valence top near k = (0.83, 0.33, 0.17), so the holes' masses may differ from these.", "The gap of these bands, 0.17 eV, is well under HSE06's, 0.56, so their edges may be other states than the real ones, or have other shapes.", "The conduction band may be cerium's 4f, which r²SCAN misplaces.", "The remaining notes are on the crystal's structure and ground state.", "A distortion to a lower symmetry strains the crystal by up to 0.6% and shifts atoms by up to 0.02 Å, which is averaged out in the structure that is given."]}, "run_times": {"this_property": ["r²SCAN+rVV10 single point with band energies, 6 runs (9 atoms, 144 k-points, spin-polarised): from 50 s (bands at 1 k-point) to 1.9 min (bands at 320 k-points) on 16 vCPUs (Intel Xeon), summing to 7.6 min.", "BoltzTraP2, band interpolation and Boltzmann transport (9 atoms, 12 bands, 611 irreducible k-points): 10 s on 4 vCPUs (AMD EPYC).", "Together these used 2.0 vCPU-hours."]}}